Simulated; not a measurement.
{"formula": "HfI2Br2", "space_group": "P2/c", "property": "spin–orbit splittings at the band edges", "method": {"name": "r²SCAN with spin–orbit coupling", "program": "dft", "known_error": "In our tests on 11 semiconductors with no atom heavier than tellurium, r²SCAN's split-off energies were typically 5% under the measured ones (in Carrier and Wei, arXiv:cond-mat/0403409), while its gaps are usually too narrow, and its spin splittings have had only one test against measurement (Sakano et al., arXiv:1205.3005)."}, "notes": ["The bands, and so the gap, were made self-consistent with spin–orbit coupling, with no atom moved.", "The crystal has an inversion, which with time reversal keeps every level twofold, so no band's spins are split.", "Coordinates of k are in the reciprocal axes of the conventional cell.", "The remaining notes are on the crystal's structure and ground state.", "The gap of a halide in r²SCAN+rVV10 is typically 25 to 35% too narrow, by our tests.", "With spin–orbit coupling a gap in r²SCAN+rVV10 is usually too narrow, so it needn't be nearer the real one than the gap without."], "values": {"r²SCAN_gap_without_the_coupling_eV": 2.63, "r²SCAN_gap_with_the_coupling_eV": 2.42, "valence_top_at": "Γ", "conduction_bottom_at": "near k = (0.37, 0, −0.5)", "valence_spin_splitting_meV": 0, "valence_spin_splitting_coefficient_α_eV_Å": 0, "conduction_spin_splitting_meV": 0, "conduction_spin_splitting_coefficient_α_eV_Å": 0}, "structure": {"cell": {"a": 7.054, "b": 7.872, "c": 6.963, "beta": 109.5}, "sites": [["Hf", "2e", 0, 0.1682, 0.25], ["I", "4g", 0.2402, 0.1223, 0.9956], ["Br", "4g", 0.2442, 0.3691, 0.4738]], "relaxed_in": "r²SCAN+rVV10", "starting_structure": "a calculated one, made by putting other elements into a structure from the Materials Project or the Crystallography Open Database and relaxing it with the learned potential PET-OMat"}, "ground_state": {"method": "r²SCAN+rVV10", "program": "dft", "energy_above_hull_meV_per_atom": 8, "magnetic_order": "none"}, "notes_on_the_results": {"notes": ["Without the coupling, neither edge is a threefold level that lies clear of the other bands, so no split-off energy is given."]}, "run_times": {"this_property": ["r²SCAN single point, 2 runs (10 atoms): 12 s (36 k-points) and 27 s (120 k-points) on 4 vCPUs (Intel Xeon).", "r²SCAN single point with band energies (10 atoms, 36 k-points, bands at 87 k-points): 11 s on 16 vCPUs (Intel Xeon).", "r²SCAN single point with band energies (10 atoms, 36 k-points, bands at 34 k-points): 19 s on 4 vCPUs (Intel Xeon).", "r²SCAN+SOC single point with band energies (10 atoms, 36 k-points, with a search for the band edges over many further k-points): 19 s on 16 vCPUs (Intel Xeon).", "Together these used 12 vCPU-minutes."]}}